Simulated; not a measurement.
{"material": "amorphous Al₀.₇Ti₀.₃O₁.₆₅ on monolayer WS₂", "family": "amorphous insulators on monolayer channels", "design": {"channel": "WS2", "host": "Al", "guest": "Ti", "share": 0.3, "nitrogen": 0}, "what": "band alignment of amorphous Al₀.₇Ti₀.₃O₁.₆₅ and monolayer WS₂, as the mean of 16 stacks", "method": "A stack is periodic, with one perfect trigonal prismatic sheet of 12 formula units between the two faces of a film of the insulator. The film was melted and quenched alone by the learned potential PET-MAD, with every mass set to 25 u, and four hydrogens on each face, which extra anions balance (two H₂O in an oxide). Restraints kept it within 21 Å, the anions apart, and each hydrogen on an anion near its face. That potential, with D3's dispersion, laid the sheet on the film and set the stack's height. Then r²SCAN+rVV10 relaxed its atoms for up to about eight steps at Γ, and r²SCAN at one other k-point lined up the sheet and the film's middle by the potentials at their atoms. The insulator's edges are medians over 6 cells of the glass alone, which PET-MAD quenched and r²SCAN relaxed. They are from PBE0 with 1/ε∞ of exact exchange, in one snapshot of PET-MAD's zero-point and 300 K vibrations. The sheet is cut from the 2H crystal, as r²SCAN+rVV10 relaxes that. Its edges are the free sheet's in HSE06, each moved as spin–orbit coupling moves r²SCAN's. The code is our DFT code, but for the crystal, the spin–orbit shifts and the glass's ε∞, which are VASP's. The optical permittivity is from r²SCAN in VASP.", "check_against_measurements": {"summary": "This method failed its check, against 20 barriers for holes by photoemission on MoS₂ and WS₂ of one or more layers. A change of insulator was 1.31 eV off (root mean square), where 0.5 was allowed and predicting no change gives 1.28. The values were 1.0 eV off, and the worst, one each of TiO₂ and ZnO, 2.5 eV. Three changes of channel on silica were 0.95 eV off, against 0.57. Six conduction edges by internal photoemission were from 0.4 eV too low to 1.4 eV too high. These figures are from before hydrogen was tethered to the anions in the melt. The channel's gap, which the barrier for electrons subtracts, is unchecked, as are the density, the permittivity and the bonds.", "properties": {}}, "caveats": ["The barriers rest on the dipoles of the film's faces, which the potential and the assumed amount of hydrogen set, and the standard errors leave that out. The potential feels no long-range field, and nothing keeps a film unpolarised. So a stack's barriers are for the film's middle, between faces whose own can differ by 2 eV. An insulator that is grown on a sheet may meet it quite differently, and its screening of the sheet's gap isn't included.", "A stack has a gap if r²SCAN gives it over 0.3 eV at its one k-point. The others are averaged in, and the mean is unsound if they are the majority.", "By our own rule, a cell is partly crystallised if its cations' strongest Bragg peak is over half a perfect crystal's. Glassy ones have 0.15 to 0.4 of it, and some lie between.", "The hybrid's gaps of these glasses can miss those of real films by about 2 eV either way. Silica's is 9.9 eV against a measured 8.9 (Afanas'ev and Stesmans, 2000).", "The quick quench leaves defects in some films, such as molecules of water, or silicon with under four anions."], "against_photoemission": "This very pair wasn't compared. In the check's Al₂O₃ on monolayer WS₂, the barrier for holes is 0.32 eV above one group's measured value. This design may miss by another amount.", "percent_of_stacks_with_a_gap": 100.0, "channel_gap_ev": 2.09, "values": {"electron_barrier_ev": 0.918, "hole_barrier_ev": 3.051, "insulator_gap_ev": 6.059, "density_g_cm3": 3.057, "optical_permittivity": 3.242}, "standard_errors_of_sampling": {"electron_barrier_ev": 0.158, "hole_barrier_ev": 0.109, "insulator_gap_ev": 0.137, "density_g_cm3": 0.049, "optical_permittivity": 0.057}, "standard_deviation_between_stacks_ev": 0.362, "with_the_glass_edges_from": {"r2scan": {"electron_barrier_ev": -0.175, "hole_barrier_ev": 1.605}, "hse06": {"electron_barrier_ev": 0.383, "hole_barrier_ev": 2.399}, "dielectric_dependent_pbe0_at_rest": {"electron_barrier_ev": 0.973, "hole_barrier_ev": 3.17}}, "partly_crystallised_but_counted_with_the_rest": {"stacks": "0 of 16", "cells_of_the_glass": "0 of 6"}, "estimate_for_four_sheets": {"how": "No such stack was calculated. Four free sheets' edges are placed by the potentials at their outermost sheet's atoms, in the monolayer's line-up. They are from a 6×6 k-mesh, which can widen the gap by about 0.1 eV.", "electron_barrier_ev": 0.953, "hole_barrier_ev": 3.432, "channel_gap_ev": 1.674}, "definitions": "The barrier for holes is the channel's valence edge less the insulator's, and that for electrons is the insulator's conduction edge less the channel's. By our own rule, the glass's valence edge passes over one filled level for every 20 anions, which in oxides usually puts it 0.2 to 0.7 eV under the highest, and with nitrogen can put it further. Its conduction edge passes over up to as many empty levels that are spread over fewer than ten atoms.", "run_times": ["r²SCAN and HSE06 on the channel in our DFT code, 2 runs (3 to 12 atoms): 22 to 28 s each on 16 vCPUs (AMD EPYC, Intel Xeon).", "melt, quench and vibrations of the glass with PET-MAD, 6 runs (114 atoms): 2,612 to 3,048 s each on 4 vCPUs (AMD EPYC).", "r²SCAN relaxation of the glass in our DFT code, 6 runs (114 atoms): 104 to 600 s each on 16 vCPUs (AMD EPYC, Intel Xeon).", "levels of the glass in our DFT code, once with HSE06 and twice with dielectric-dependent PBE0, 6 runs (114 atoms): 201 to 953 s each on 16 vCPUs (AMD EPYC).", "melt and quench of the film with PET-MAD, 16 runs (142 atoms): 2,264 to 2,552 s each on 4 vCPUs (AMD EPYC).", "relaxation of the sheet on the film with PET-MAD and D3, 16 runs (178 atoms): 269 to 775 s each on 4 vCPUs (AMD EPYC, Intel Xeon).", "r²SCAN+rVV10 relaxation of the stack in our DFT code, 16 runs (178 atoms): 60 to 148 s each on 16 vCPUs (AMD EPYC, Intel Xeon)."]}